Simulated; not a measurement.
{"formula": "LaNi3Rh2", "space_group": "Cmmm", "property": "relaxed structure and formation energy", "method": {"name": "r²SCAN", "program": "dft", "known_error": "On alloys and other crystals with few anions or none in our tests, it missed measured formation enthalpies by 0.05 eV per atom and volumes by 1.5% on average. Its competing phases and elements may have used any of our builds. Put on one zero, their energies agreed within 0.13 meV per atom in nine of ten, but about one magnetic run in fifty ended in another state."}, "notes": ["A learned potential took the relaxation's first steps, and DFT finished it. No distortion of lower symmetry was looked for, except any that an order of spins or orbitals brings, so the crystal may be unstable against one.", "The hull is built from a list of measured and predicted phases of these elements, in the same method. Most of those were relaxed by a learned potential and then loosely by DFT, which in a few left the potential's cell as it was.", "In our tests the cohesive energies of 22 transition metals missed by 0.4 eV per atom on average, and a compound carries its elements' errors in proportion.", "The states at the Fermi level are averaged over about 0.1 eV.", "A label such as Ni1 counts that element's sites, in the structure's order.", "The formation energy is relative to double hcp La, ferromagnetic fcc Ni and fcc Rh.", "The relaxed crystal is itself among the listed phases, one from the Materials Project."], "caution": "Some of these results are doubtful; see the notes after them.", "values": {"formation_energy_eV_per_atom": -0.329, "energy_above_hull_meV_per_atom": 36, "cohesive_energy_eV_per_atom": 5.12, "band_gap_eV": 0.0, "states_at_fermi_level_per_eV_per_atom": 1.0, "unenhanced_sommerfeld_coefficient_mJ_per_K2_per_mol_of_atoms": 2.36, "density_g_per_cm3": 9.45, "volume_Å3_per_atom": 15.25, "magnetic_order": "none", "kind_of_order_is_decided_in_this_method": false, "list_of_orders": [{"order": "parallel spins (0.2 μB on Ni)", "energy_meV_per_magnetic_atom": -0.7}, {"order": "no moments", "energy_meV_per_magnetic_atom": 0}], "dimensions_of_bonding": 3, "is_polar": false, "nearest_neighbours_Å": {"Ni–Ni": 2.4, "Ni–Rh": 2.53, "La–Ni": 2.97}, "neighbours": {"La": "10 Ni (4 at 2.97, 2 at 2.98 and 4 at 3.32 Å), 8 Rh at 3.23 Å and 2 La at 3.98 Å", "Ni1": "4 Ni at 2.40 Å, 4 Rh at 2.54 Å and 4 La at 3.32 Å [icosahedron]", "Ni2": "5 Ni (2 at 2.40, 1 at 2.69 and 2 at 3.12 Å), 4 Rh at 2.53 Å and 3 La (2 at 2.97 and 1 at 2.98 Å)", "Rh": "6 Ni (4 at 2.53 and 2 at 2.54 Å), 2 Rh at 2.65 Å and 4 La at 3.23 Å [icosahedron]"}, "lowest_mixture_of_other_formulas": [{"formula": "LaRh2", "space_group": "Fd-3m", "share_of_atoms": 0.5, "formation_energy_eV_per_atom": -0.731, "structure_is_from": "the Materials Project"}, {"formula": "Ni", "share_of_atoms": 0.5}], "energy_above_that_mixture_meV_per_atom": 36}, "structure": {"cell": {"a": 5.307, "b": 8.652, "c": 3.985}, "sites": [["La", "2a", 0, 0, 0], ["Ni", "2c", 0.5, 0, 0.5], ["Ni", "4i", 0, 0.3448, 0], ["Rh", "4f", 0.25, 0.25, 0.5]], "relaxed_in": "r²SCAN", "before_relaxation": {"source": "a calculated one from the Materials Project", "space_group": "Cmmm", "cell": {"a": 5.312, "b": 8.65, "c": 3.987}, "sites": [["La", "2a", 0, 0, 0], ["Ni", "2c", 0.5, 0, 0.5], ["Ni", "4i", 0, 0.3441, 0], ["Rh", "4f", 0.25, 0.25, 0.5]]}}, "notes_on_the_results": {"notes": ["Learned potentials relaxed some other structures of this formula and put them higher, and DFT didn't calculate them. The nearest is in space group P6/mmm, and is estimated to lie about 70 meV per atom higher.", "The magnetic order is undecided, since the lowest states are too close to rank with confidence. One of them has a net moment of 0.7 μB per formula unit, and the values are for another.", "No state is clearly lower than this one, of those found from 11 collinear starts. The list's distances and energies, per Ni or Rh atom, are from rougher runs with fewer k-points, on the structure relaxed from parallel spins. With the full k-points, and relaxed only where that promised a gain, this state lies 0.1 meV per Ni or Rh atom above parallel spins. That is so slight that the simpler state is shown by convention."]}, "run_times": {"relaxation_and_ground_state": ["r²SCAN single point, 18 runs: from 7 s (6 atoms, 360 k-points, spin-polarised, light settings) to 2.1 min (12 atoms, 180 k-points, spin-polarised, light settings) on 4 vCPUs, summing to 10 min.", "r²SCAN single point, 2 runs (6 atoms, 360 k-points, spin-polarised, light settings): 6 to 7 s each on 16 vCPUs (AMD EPYC).", "r²SCAN relaxation (6 atoms, 420 k-points, 5 steps): 11 s on 4 vCPUs (Intel Xeon 6975P-C).", "r²SCAN single point with band energies (6 atoms, 504 k-points, bands at 393 k-points): 21 s on 4 vCPUs (Intel Xeon Platinum 8375C).", "Together these used 46 vCPU-minutes."]}}